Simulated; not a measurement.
{"formula": "CaBi2RuO8", "space_group": "P2/m", "property": "plasma frequency and Fermi velocity", "method": {"name": "r²SCAN", "program": "The DFT code and BoltzTraP2 26.3.1", "known_error": "In our tests on 28 metals, its plasma frequencies missed the measured ones by 13% in the median and were mostly too high, most of all in the magnets Fe and FeSn, at 1.7 and 2.6 times the measured."}, "notes": ["These are the figures of the magnetic order that is given, and can change much with that order.", "The remaining notes are on the crystal's structure and ground state.", "Without a U, r²SCAN can turn an insulating oxide or halide with moments into a metal.", "The magnetic orders were compared without spin–orbit coupling, which is strong on Ru, and can change which is lowest.", "r²SCAN can give a metal moments that are too large, or that the real one lacks, and can choose the wrong order."], "caution": "Some of these results are doubtful; see the notes after them.", "values": {"plasma_frequency_eV": null, "rms_fermi_velocity_1e5_m_per_s": null, "resistivity_times_mean_free_path_1e-16_ohm_m2": null}, "structure": {"cell": {"a": 4.887, "b": 6.739, "c": 4.892, "beta": 91.77}, "sites": [["Ca", "1a", 0, 0, 0], ["Bi", "2l", 0.5, 0.2537, 0.5], ["Ru", "1b", 0, 0.5, 0], ["O", "2m", 0.3157, 0, 0.6806], ["O", "2n", 0.2836, 0.5, 0.7112], ["O", "4o", 0.1905, 0.2832, 0.1867]], "relaxed_in": "r²SCAN", "starting_structure": "a calculated one from the Alexandria database"}, "ground_state": {"method": "r²SCAN", "program": "dft", "energy_above_hull_meV_per_atom": 94, "magnetic_order": "antiferromagnetic"}, "notes_on_the_results": {"notes": ["BoltzTraP2 interpolated the bands from 12195 irreducible k-points. The sums over the Fermi surface are at 300 K, without spin–orbit coupling. The plasma frequency is Drude's, unscreened. All electrons are taken to have one mean free path λ, which isn't calculated. Correlations that make electrons heavier are left out. The figures below failed a check, so they are only a guide, and aren't given as values.", "The plasma frequency is 0.65 eV along [101], 0.24 along b and 0.20 along [10−1], with a root mean square of 0.42. The root-mean-square velocity is 2.31 × 10⁵ m/s. On their own k-mesh, these sums have 0.017 states per eV and atom at the Fermi level.", "The resistivity times λ is 373 × 10⁻¹⁶ Ω m² along [101], 1500 along b and 2000 along [10−1], with a harmonic mean of 779. A product of over 999 isn't given as a value, since it is only rough, and the k-mesh's noise can make it far too low.", "These figures aren't settled: between the two densest k-meshes that were used, the lowest, the middle and the highest plasma frequency differ by 0.01, 0.01 and 0.05 eV, and their root mean square by 7%.", "The remaining notes are on the crystal's structure and ground state.", "The crystal's structure is within 0.1 Å of space group Cmmm."]}, "run_times": {"this_property": ["r²SCAN single point with band energies, 40 runs (24 atoms, 120 k-points, spin-polarised): from 26 s (bands at 72 k-points) to 1.8 min (bands at 320 k-points) on 16 vCPUs (AMD EPYC), summing to 52 min.", "BoltzTraP2, band interpolation and Boltzmann transport, 4 runs (24 atoms, 6 bands): from 2 s (72 irreducible k-points) to 11 s (1,479 irreducible k-points) on 4 vCPUs (AMD EPYC), summing to 18 s.", "BoltzTraP2, band interpolation and Boltzmann transport, 2 runs (24 atoms, 6 bands): 40 s (4,212 irreducible k-points) and 14 min (12,195 irreducible k-points) on 32 vCPUs (Intel Xeon).", "Together these used 22 vCPU-hours."]}}